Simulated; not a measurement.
{"formula": "MgAl2TiO6", "space_group": "R3", "property": "point defect", "of": {"defect": "Be on Al's site", "site": ["Al", "3a", 0, 0, 0.2132]}, "method": {"name": "HSE06 supercell at one k-point, with the atoms held where r²SCAN left them after a search in PBEsol, and corrected for its size", "program": "VASP 6.6.1, with our DFT code for the band gap and the permittivities, and pydefect 0.10.1 for the correction", "known_error": "Only two deep acceptors' levels were checked, which were 0.06 and 0.13 eV deeper than measured; it binds localised holes less deeply than our study in r²SCAN, by up to 2 eV in the widest gaps."}, "notes": ["Only the nearest neighbours are listed, so longer bonds may be left out.", "In such a compound of Ti, HSE06's gap may be too wide as well as too narrow, and the levels' depths err with it.", "The remaining notes are on the crystal's structure and ground state.", "In a wide-gap oxide of Ti, V, Nb, Ta, Mo or W, the gap in r²SCAN is typically 0 to 15% below the measured edge of absorption, by our tests."], "caution": "Some of these results are doubtful; see the notes after them.", "structure": {"cell": {"a": 4.918, "c": 13.263}, "sites": [["Mg", "3a", 0, 0, 0], ["Al", "3a", 0, 0, 0.2132], ["Al", "3a", 0, 0, 0.7088], ["Ti", "3a", 0, 0, 0.5036], ["O", "9b", 0.03, 0.3474, 0.7814], ["O", "9b", 0.0552, 0.7004, 0.2782]], "relaxed_in": "r²SCAN", "starting_structure": "a calculated one from the Alexandria database"}, "values": {"host_band_gap_eV": 5.24, "stable_charges": null, "transition_levels": [{"charges": "+2/0", "above_valence_band_eV": null, "below_conduction_band_eV": null}, {"charges": "0/-1", "above_valence_band_eV": 0.9, "below_conduction_band_eV": 4.34}]}, "ground_state": {"method": "r²SCAN", "program": "our DFT code", "energy_above_hull_meV_per_atom": 46, "magnetic_order": "none"}, "notes_on_the_results": {"notes": ["Charges from +3 to −1 were calculated, in a supercell of 80 atoms whose images lie 9.8 Å apart. There, at one mean-value k-point, away from Γ, VASP relaxed 17 defect structures with PBEsol, and then, with r²SCAN, the best at each charge that the defect held. A relaxation stops, often at its first step in the second functional, once it is predicted to gain under 4 meV more in the first or 8 meV in the second, and that gain is counted. One that runs out of steps may have up to 50 meV left. The size correction (after Kumagai and Oba) uses a static permittivity of 13.8 to 15.0 by axis. Of two sites it is on the one that is lowest at a charge of −1, by 0.76 eV in PBEsol. Its other charges were started only there, and on another site its levels may differ.", "VASP then ran HSE06 on four of the defect's structures and on the perfect cell, with the atoms held. Those are the states that were stable in r²SCAN or might become so, and the hybrid hasn't tested any other charge. The valence-band top is the perfect cell's highest level, moved by r²SCAN's step from its k-point to the true top, and the gap of 5.2 eV is HSE06's by our DFT code.", "The study in r²SCAN has these doubts. The closed shell at a charge of +1 came out unstable beside a stable open one, from whose structure it wasn't started. So a lower form or spin of it may have been missed, and its energy and levels aren't settled. By this method a hole also traps itself in the perfect crystal, by 0.71 eV, so no more than the rest of its depth binds it to the defect. The hybrid ran only on its structures, so a level beside a charge of +1 isn't settled here either.", "As the Fermi level rises through the gap, the defect's charge seems to go from +2 to 0, then −1. (+2/0) isn't settled, and came out 0.75 eV above the valence-band top and 4.49 eV below the conduction-band bottom. It takes more than one electron at once (negative U), and there the charge +1 lies 0.12 eV higher. (0/−1) lies 0.90 eV above the valence-band top and 4.34 eV below the conduction-band bottom.", "Counting from the valence-band top, the study from r²SCAN's energies, in the same gap, has (+2/0) unsettled at 0.57 eV; (0/−1) at 1.25 eV. That study's energy at a charge of 0 isn't plain r²SCAN's, whose self-interaction tends to spread a carrier. The trapped hole's energy is taken from its orbital, as calculated in the same structure without that carrier. Not all of that study's levels are settled.", "At a charge of −1, it has 3 O at 1.58 Å, where Al had 6 O at 1.84 to 2.01 Å (of which 3 O are now 2.71 Å away), and lies 0.7 Å off the site. At a charge of 0, with one unpaired electron and 86% of the atoms' spin on two O, it has 3 O at 1.57 Å, where Al had 6 O at 1.84 to 2.01 Å (of which 3 O are now 2.71 to 2.91 Å away), and lies 0.7 Å off the site. At a charge of +2, with one unpaired electron and 79% of the atoms' spin on two O, it has 4 O at 1.57 to 1.67 Å, where Al had 6 O at 1.84 to 2.01 Å (of which 2 O are now 2.39 to 2.61 Å away), and lies 0.7 Å off the site, and one O atom has moved 1.4 Å towards the defect's site, and two O have formed a bond of 1.42 Å.", "At a charge of +2, HSE06 leaves a force of 1.5 eV/Å, net of any in the perfect cell, on an atom, so that state might gain up to some tenths of an eV by relaxing. With self-interaction taken out, the study in r²SCAN traps a hole 1.25 eV from the valence-band top, at a charge of 0. Methods can differ by half an eV or more on such a carrier, even on one structure."]}, "run_times": {"this_property": ["Our DFT code, r²SCAN single point (10 atoms, 100 k-points): 6 s on 4 vCPUs (Intel Xeon).", "Our DFT code, HSE06 single point with band energies (10 atoms, 4×4×4 k-mesh, bands at 2 k-points): 18 s on 16 vCPUs (Intel Xeon).", "Our DFT code, r²SCAN single point with band energies (10 atoms, 6×6×6 k-mesh, bands at 4 k-points): 11 s on 4 vCPUs (Intel Xeon).", "Our DFT code, r²SCAN DFPT Γ-point phonons, permittivity and Born charges with their ground state (10 atoms, 100 k-points, further k-points of its own for the field's response): 15 s on 16 vCPUs (Intel Xeon).", "pydefect, finite-size charge corrections, 26 runs: 2 to 4 s each on 4 vCPUs (AMD EPYC), summing to 65 s.", "Its runs, timed or not, include those on the perfect crystal, and the semilocal search for the defect's structures."]}}